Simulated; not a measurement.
{"formula": "ScPd3In2", "space_group": "P-3m1", "property": "electric field gradients and quadrupole couplings", "method": {"name": "r²SCAN", "program": "dft", "known_error": "In our tests on 74 crystals, 83 quadrupole couplings of various elements lay typically 10% from the measured ones, and within 25% four times in five, though small ones can be far off."}, "notes": ["Spin–orbit coupling is left out, which can move the gradients at and beside In. In our tests it moved some heavy elements' by next to nothing, and Bi's in Bi₂Se₃ by over half."], "caution": "Some of these results are doubtful; see the notes after them.", "structure": {"cell": {"a": 4.624, "c": 11.298}, "sites": [["Sc", "2d", "1/3", "2/3", 0.1659], ["Pd", "2c", 0, 0, 0.2528], ["Pd", "2d", "1/3", "2/3", 0.4168], ["Pd", "2d", "1/3", "2/3", 0.9164], ["In", "1a", 0, 0, 0], ["In", "1b", 0, 0, 0.5], ["In", "2d", "1/3", "2/3", 0.6703]], "relaxed_in": "r²SCAN", "starting_structure": "a calculated one from the Alexandria database"}, "values": {"sites": null}, "ground_state": {"method": "r²SCAN", "program": "dft", "energy_above_hull_meV_per_atom": 4, "magnetic_order": "none"}, "notes_on_the_results": {"notes": ["The gradients are for atoms at rest. Vzz is the tensor's principal value of largest size, in 10²¹ V/m², and η its asymmetry. C_Q is the size of eQVzz/h, for ¹¹⁵In, which has spin 9/2 and Q = +772 mb (Stone, IAEA, INDC(NDS)-0833, 2021). A site's number counts its element's sites in the structure's order. None is given as a value, since a gradient at In didn't settle.", "The gradient at In1 didn't settle, since its Vzz of about +0.44 changes by 0.23 on a coarser mesh of k-points.", "At In2, Vzz = −0.43 along c (towards a neighbouring Pd) and η = 0, so ¹¹⁵In has C_Q = 7.98 MHz and its highest NQR line at 1.33 MHz.", "The gradient at In3 didn't settle, since its Vzz of about +0.30 changes by 0.20 on a coarser mesh of k-points.", "By Löwdin's projections, In2's p orbital along the axis of Vzz holds 0.73 electrons, and the two across it 0.73 each on average. These counts move charge from anions to cations, so they compare only between sites with like neighbours, and to about 0.03 electron. In our tests an imbalance of under 0.2 electron followed the gradient poorly.", "Vzz at other sites: Sc +0.08, Pd1 −1.06, Pd2 +3.53, Pd3 −0.49. Vzz at Pd3 is unsure, since it changes much with the k-points.", "At another element's site that isn't called unsure, a coarser mesh of k-points may change the gradient by up to a quarter, or by 0.04 × 10²¹ V/m² where it is small."]}, "run_times": {"this_property": ["r²SCAN single point with electric field gradients (12 atoms, 1,125 k-points): 17 s on 16 vCPUs (AMD EPYC).", "r²SCAN single point with electric field gradients (12 atoms, 540 k-points): 28 s on 4 vCPUs (AMD EPYC).", "r²SCAN single point (12 atoms, 540 k-points): 32 s on 4 vCPUs (AMD EPYC).", "Together these used 8.5 vCPU-minutes."]}}